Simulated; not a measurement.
{"formula": "Ba3Sr12Ca", "space_group": "P4/mmm", "property": "magnetic moments under pressure", "method": {"name": "r²SCAN, from cells of slightly less and more volume with the shape and atoms relaxed, at 0 K", "program": "dft", "known_error": "In our tests of r²SCAN on three strongly magnetic metals, the net moment's fall with pressure was within 12% of the measured one in two of them, but three times too small in YFe₂, and in 29 crystals whose d ln m/d ln V was 1 or more, another meta-GGA found no magnetic order in half, and typically differed by a factor of two in the rest."}, "caution": "Some of these results are doubtful; see the notes after them.", "structure": {"cell": {"a": 6.092, "c": 25.141}, "sites": [["Ba", "1a", 0, 0, 0], ["Ba", "2g", 0, 0, 0.2561], ["Sr", "1c", 0.5, 0.5, 0], ["Sr", "1d", 0.5, 0.5, 0.5], ["Sr", "2h", 0.5, 0.5, 0.2569], ["Sr", "4i", 0, 0.5, 0.1282], ["Sr", "4i", 0, 0.5, 0.3838], ["Ca", "1b", 0, 0, 0.5]], "relaxed_in": "r²SCAN", "starting_structure": "a calculated one from the Alexandria database"}, "values": {"log_moment_slope_with_log_volume": null, "hydrostatic_bulk_modulus_GPa": null}, "ground_state": {"method": "r²SCAN", "program": "dft", "energy_above_hull_meV_per_atom": 22, "magnetic_order": "ferromagnetic", "kind_of_order_is_decided_in_this_method": false}, "notes_on_the_results": {"notes": ["Under pressure the cell has a strain that costs next to nothing, so no slope is given.", "Its elastic constants didn't settle whether the structure is mechanically stable, and these results are for it with its symmetry kept.", "The remaining notes are on the crystal's structure and ground state.", "The magnetic order is undecided, since a rougher run with opposed spins, which are slight within the atomic spheres, ended near or below parallel spins and wasn't followed up. DFT often gives a metal weak moments that the real one lacks, so this one's may not be real."]}, "run_times": {"this_property": ["r²SCAN relaxation in a fixed cell, 3 runs (16 atoms, 98 k-points, spin-polarised): from 96 s to 4.5 min (both of those: 3 steps) on 16 vCPUs, summing to 10 min."]}}